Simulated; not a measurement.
{"formula": "Na2Hf(OH)6", "space_group": "R-3", "property": "electronic permittivity and Born charges", "method": {"name": "HSE06 perturbation theory, with the ions held, on the structure from r²SCAN+rVV10", "program": "dft", "known_error": "In our tests of HSE06 on 19 crystals without moments, the electronic permittivity was typically 2% from the measured one, and at worst 35% too low, but no tested crystal was molecular or hydrogen-bonded."}, "notes": ["The indices and the reflectance, at normal incidence, hold well below the gap and above the vibrations, and the polarisability is by Clausius and Mossotti's relation. A single permittivity is a mean over directions, and the single index and the reflectance follow from the mean electronic permittivity. The principal indices are listed lowest first, and the birefringence is their spread.", "Tensors have x along a and y in the plane of a and b, and a Born tensor is that of the atom at its site's listed position, with a row for each direction of the field.", "The values leave out spin–orbit coupling.", "The remaining notes are on the crystal's structure and ground state.", "The gap in r²SCAN+rVV10 is typically 20 to 30% too narrow, by our tests."], "caution": "Some of these results are doubtful; see the notes after them.", "values": {"electronic_permittivity": 2.5, "refractive_index": 1.58, "principal_refractive_indices": [1.575, 1.575, 1.597], "birefringence": 0.022, "reflectance_below_the_gap": 0.051, "electronic_polarisability_Å3_per_formula_unit": 11.3, "electronic_permittivity_tensor": [[2.48, 0, 0], [0, 2.48, 0], [0, 0, 2.55]], "born_charges_e": [{"site": "Na", "mean": 1.07, "tensor": [[1.12, 0, 0], [0, 1.12, 0], [0, 0, 0.96]]}, {"site": "Hf", "mean": 4.52, "tensor": [[4.4, 0, 0], [0, 4.4, 0], [0, 0, 4.76]]}, {"site": "O", "mean": -1.54, "tensor": [[-1.39, 0.34, 0.3], [0.34, -1.69, -0.44], [0.38, -0.55, -1.54]]}, {"site": "H", "mean": 0.43, "tensor": [[0.52, 0.03, -0.07], [0.02, 0.35, 0.08], [-0.04, 0.01, 0.43]]}]}, "structure": {"cell": {"a": 5.913, "c": 14.005}, "sites": [["Na", "6c", 0, 0, 0.332], ["Hf", "3a", 0, 0, 0], ["O", "18f", 0.0037, 0.2966, 0.0819], ["H", "18f", -0.0266, 0.7034, 0.8499]], "relaxed_in": "r²SCAN+rVV10", "starting_structure": "a measured one from the Crystallography Open Database"}, "ground_state": {"method": "r²SCAN+rVV10", "program": "dft", "energy_above_hull_meV_per_atom": 11, "magnetic_order": "none"}, "notes_on_the_results": {"notes": ["The structure's stability wasn't tested in HSE06. In r²SCAN+rVV10 a vibration at Γ is imaginary, at 189i cm⁻¹."]}, "run_times": {"this_property": ["HSE06 single point (15 atoms, 16 k-points): 7 s on 16 vCPUs (Intel Xeon).", "HSE06 DFPT permittivity and Born charges with their ground state (15 atoms, 16 k-points, further k-points of its own for the field's response): 17 s on 16 vCPUs (Intel Xeon).", "Together these used 6.4 vCPU-minutes."]}}